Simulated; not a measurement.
{"formula": "ZnFe2F6", "space_group": "P2_1/c", "property": "orbital make-up of the electronic states", "method": {"name": "r²SCAN+U (U = 2.5 eV on Fe), with Löwdin's projections of the states", "program": "our DFT code", "known_error": "In our tests on eleven compounds of Cr to Ni, VASP's U, which acts on other orbitals than our DFT code's, gave the d states 1 to 9 points more of the valence edge, in one made the lowest empty state another band's, and moved the d states' centre up by up to 0.4 eV and the anion's p down by up to 0.6 in the five where those were compared, while another choice of orbitals often changes a share by 10 to 60% of itself."}, "notes": ["Our DFT code projects the states on free atoms' orbitals, made orthogonal by Löwdin's method, and our own script averages over energy, so counts and shares are approximate.", "A shell's centre is the mean energy of the middle 80% of its filled states, over all its element's atoms, and its marks are the means around their 10% and 90% points. Its count includes its share of the bonds, so a formally empty shell has one too.", "What a shell has below the lowest energy that is counted, as in the 2s bands of N, O and F, is left out, so its count can be short.", "In our tests against measurement (in arXiv:1505.05245 and arXiv:2007.11150), r²SCAN put the d states of Zn and Cd 1.6 to 3.2 eV too high.", "Energies are from the valence-band top, and states are counted down to −12 eV, or −17 for Zn 3d. A shell may have gaps between its marks, so its centre is a mean and needn't be a level. Weight in a distant band can pull a mark far out, and the centre too.", "The U lowers the filled states of the shell that it acts on and raises the empty ones, so these figures depend on its size.", "The shares of the highest filled and the lowest empty state are means over any states that are degenerate with them. Those within 0.3 eV can differ, since a flatter band nearby can outweigh that state.", "The remaining notes are on the crystal's structure and ground state.", "In our tests on five chlorides and bromides, the gap in r²SCAN with a U was up to 1.5 eV too narrow. We have tested no fluoride, whose gap may be several eV too narrow.", "r²SCAN+U can choose the wrong magnetic order, or give one to a crystal that really has none."], "caution": "Some of these results are doubtful; see the notes after them.", "values": {"filled_shells": {"Zn 3d": {"electrons_per_atom": 10.0, "centre_eV": -5.45, "lower_mark_eV": -7.1, "upper_mark_eV": -3.4}, "Fe 3d": {"electrons_per_atom": 6.1, "centre_eV": -3.27, "lower_mark_eV": -6.6, "upper_mark_eV": -0.3}, "F 2p": {"electrons_per_atom": 5.8, "centre_eV": -5.34, "lower_mark_eV": -7.1, "upper_mark_eV": -3.2}}, "shares_within_0.3_eV_of_the_valence_band_top_percent": {"Fe 3d": 93, "F 2p": 6, "the rest": 1}, "shares_within_0.3_eV_of_the_conduction_band_bottom_percent": {"F 2p": 4, "Fe 3d": 2, "the rest": 93}, "shares_of_the_highest_filled_state_percent": {"Fe 3d": 92, "F 2p": 7}, "shares_of_the_lowest_empty_state_percent": {"F 2p": 3, "Fe 3d": 1, "the rest": 96}}, "structure": {"cell": {"a": 5.442, "b": 4.821, "c": 10.149, "beta": 121}, "sites": [["Zn", "2a", 0, 0, 0], ["Fe", "4e", 0.3155, 0.0013, 0.8132], ["F", "4e", 0.0044, 0.2256, 0.1687], ["F", "4e", 0.3223, 0.1981, 0.9967], ["F", "4e", 0.3331, 0.7282, 0.6705]], "relaxed_in": "r²SCAN+U (U = 2.5 eV on Fe)", "starting_structure": "a calculated one from the Alexandria database"}, "ground_state": {"method": "r²SCAN+U", "program": "our DFT code", "energy_above_hull_meV_per_atom": 48, "magnetic_order": "antiferromagnetic"}, "notes_on_the_results": {"notes": ["The rest of the states lies in shells that aren't named, such as most elements' outer s, or in no orbital, as between the atoms. At the conduction-band bottom it is so large that the named shells are a poor description. Most metals' empty p shells aren't projected on, so their neighbours' counts and shares take in part of that weight.", "The remaining notes are on the crystal's structure and ground state.", "Another structure of this formula, one from Alexandria in space group P4_2/mnm, lies 45 meV per atom below the crystal.", "The electrons with a U may settle in several states, and this is the lowest that a search found in this cell."]}, "run_times": {"this_property": ["Our DFT code, r²SCAN+U single point with density of states (18 atoms, 75 k-points, 840-point k-mesh for the density of states, spin-polarised): 2.4 min on 16 vCPUs (AMD EPYC)."]}}